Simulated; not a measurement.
{"formula": "LaNi6Zn6", "space_group": "Immm", "property": "Bader charges", "method": {"name": "r²SCAN, with Bader's analysis of the density", "program": "our DFT code", "known_error": "In our tests on over 100 crystals, our DFT code's and VASP's mean charges of an element differed by 0.01 e in the median, and by about 0.3 e at most, in perchlorates, where our DFT code's match a calculation with all the electrons."}, "notes": ["Sites are numbered by element in the order of the structure's list, and are given only where an element's atoms differ by 0.05 e or more.", "A Bader charge is not an oxidation state: in a salt it's usually smaller, and in an alloy it also counts how the atoms share the space.", "Our own script averages the atoms' charges, and gives any maximum of the density on a bond between two like atoms of a non-metal or metalloid to those atoms.", "Electrons between the atoms, as in an electride, count as an atom's unless the density has a maximum there."], "structure": {"cell": {"a": 4.919, "b": 8.316, "c": 8.617}, "sites": [["La", "2a", 0, 0, 0], ["Ni", "4h", 0, 0.2656, 0.5], ["Ni", "8k", 0.25, 0.25, 0.25], ["Zn", "4g", 0, 0.3469, 0], ["Zn", "4i", 0, 0, 0.3541], ["Zn", "4j", 0.5, 0, 0.2141]], "relaxed_in": "r²SCAN", "starting_structure": "a calculated one from the Alexandria database"}, "values": {"mean_charges_e": {"La": 1.44, "Ni": -0.34, "Zn": 0.1}, "charges_of_unlike_sites_e": {"Zn1": 0.14, "Zn2": 0.15, "Zn3": 0.03}, "mean_basin_volumes_Å3": {"La": 19.3, "Ni": 13.0, "Zn": 13.1}}, "ground_state": {"method": "r²SCAN", "program": "our DFT code", "energy_above_hull_meV_per_atom": 54, "magnetic_order": "none"}, "run_times": {"this_property": ["Our DFT code, r²SCAN single point with Bader charges (13 atoms, 500 k-points): 20 s on 16 vCPUs (AMD EPYC)."]}}